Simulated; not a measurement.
{"formula": "Ti2VFe5B2", "space_group": "P4/mbm", "property": "plasma frequency and Fermi velocity", "method": {"name": "r²SCAN", "program": "The DFT code and BoltzTraP2 26.3.1", "known_error": "In our tests on 28 metals, its plasma frequencies missed the measured ones by 13% in the median and were mostly too high, most of all in the magnets Fe and FeSn, at 1.7 and 2.6 times the measured."}, "notes": ["BoltzTraP2 interpolated the bands from 270 irreducible k-points. The sums over the Fermi surface are at 300 K, without spin–orbit coupling. The plasma frequency is Drude's, unscreened. All electrons are taken to have one mean free path λ, which isn't calculated. Correlations that make electrons heavier are left out.", "These are the figures of the magnetic order that is given, and can change much with that order.", "The remaining notes are on the crystal's structure and ground state.", "r²SCAN puts the magnetic metals Cr, Fe and Co too low in energy beside many of their compounds, so one that has been made can seem unstable, most of all where that element is among its competing phases."], "caution": "The crystal's structure or ground state is in some doubt; see the notes after the results.", "values": {"plasma_frequency_eV": 1.75, "rms_fermi_velocity_1e5_m_per_s": 1.74, "resistivity_times_mean_free_path_1e-16_ohm_m2": 29.7, "lowest_plasma_frequency_eV": 1.5, "highest_plasma_frequency_eV": 2.16, "resistivity_times_mean_free_path_along_best_axis_1e-16_ohm_m2": 18.2, "resistivity_times_mean_free_path_along_worst_axis_1e-16_ohm_m2": 43.4, "spin_polarisation_of_current_percent": -19}, "structure": {"cell": {"a": 8.538, "c": 2.839}, "sites": [["Ti", "4g", 0.1746, 0.6746, 0], ["V", "2a", 0, 0, 0], ["Fe", "2c", 0, 0.5, 0.5], ["Fe", "8j", 0.0691, 0.2148, 0.5], ["B", "4g", 0.3777, 0.8777, 0]], "relaxed_in": "r²SCAN", "starting_structure": "a calculated one from the Alexandria database"}, "ground_state": {"method": "r²SCAN", "program": "dft", "energy_above_hull_meV_per_atom": 147, "magnetic_order": "ferrimagnetic", "kind_of_order_is_decided_in_this_method": false}, "notes_on_the_results": {"notes": ["The plasma frequency is 1.50 eV in the ab plane and 2.16 along c, with a root mean square of 1.75.", "The resistivity times λ is 43.4 × 10⁻¹⁶ Ω m² in the ab plane and 18.2 along c, with a harmonic mean of 29.7.", "The mean plasma frequency is 1.11 eV for the majority spin and 1.35 eV for the minority spin, which add in squares. In these sums the two spins have 0.10 and 0.30 states per eV and atom, with root-mean-square velocities of 2.19 and 1.55 × 10⁵ m/s. With one relaxation time, the current's spin polarisation is 19%, in favour of the minority spin.", "The remaining notes are on the crystal's structure and ground state.", "The magnetic order is undecided, since the lowest states are too close to rank with confidence. DFT often gives a metal weak moments that the real one lacks, so this one's may not be real."]}, "run_times": {"this_property": ["r²SCAN single point with band energies, 5 runs (20 atoms, 384 k-points, spin-polarised): from 30 s (bands at 54 k-points) to 2.7 min (bands at 320 k-points) on 16 vCPUs, summing to 6.7 min.", "BoltzTraP2, band interpolation and Boltzmann transport, 3 runs (20 atoms): from 5 s (21 bands, 54 irreducible k-points) to 6 s (22 bands, 270 irreducible k-points) on 4 vCPUs (Intel Xeon), summing to 16 s.", "Together these used 1.8 vCPU-hours."]}}